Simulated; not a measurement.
{"property": "capture of carriers at a defect's level", "host": "rutile SnO₂", "formula": "SnO2", "space_group": "P4_2/mnm", "defect": "Sc on a site of Sn", "symbol": "Sc_Sn", "level": "(0/-1)", "series": ["Capture at the levels of Sc_Sn in rutile SnO₂", "Capture at the (0/-1) level of Sc_Sn in rutile SnO₂, alone and with a neighbouring defect", "Capture at the (0/-1) level of defects on a site of Sn in rutile SnO₂", "Capture at the (0/-1) level of Sc on a cation's site, in several hosts"], "method": "Every value is calculated by DFT, and not measured, in our plane-wave PAW DFT code. Each is under its method's name: the screened hybrid HSE06; DD-r²SCAN, which is r²SCAN with a share of 1/ε∞ = 0.243 of unscreened exact exchange; the middle-range hybrid HISS; or plain r²SCAN, whose gap is too narrow. The cell has 120 sites, on r²SCAN's lattice, with one mean-value k-point and smooth cutoffs centred on 510 eV (HSE06 and HISS) and 540 eV (DD-r²SCAN and r²SCAN). Each charge's start came from a search of many sites, shapes and spins in r²SCAN and HSE06. HSE06 relaxed those starts. To find two states that a downhill path joins, one charge's structure is then given the other charge and relaxed. Each method relaxed both states at those spins, and followed each along the line through the minima, with closed shells kept unpolarised. Lower electronic states were searched for at both minima's structures, and not at the other points. The points take a looser SCF tolerance than the default, which moved a test's energy by under 0.2 meV. Where the carrier leaves its orbital on the defect, the difference of the two curves is extended as a straight line. Levels have Kumagai and Oba's correction (Phys. Rev. B 89, 195205), and count from that method's own band edges. The ions beyond the cell are added, as a second vibration that a point charge displaces, to the relaxation energies, Huang–Rhys factors, light, barriers and cross-sections. Cross-sections follow Alkauskas, Yan and Van de Walle (Phys. Rev. B 90, 075202), on each method's anharmonic curves. All take HSE06's electron–phonon coupling with the bands within 26 meV of the edge, uncorrected for the cell's charge, and a point charge's Sommerfeld factor at HSE06's harmonic mean mass. That analysis is by our own code. There is no spin–orbit coupling, dispersion term, vibrational entropy or narrowing of the gap by vibrations.", "lab_check": {"result": "This kind missed most of the marks that were set before it was compared with measurements. Only its levels passed. The figures are HSE06's, mostly for Si, Ge and GaN, and no gate oxide or silicon nitride was checked.", "levels": "Passed in HSE06 and DD-r²SCAN, and missed in the other two. 55 of 57 were found, and missed by 0.13 eV on average (10% of the gap), and by up to 0.67. DD-r²SCAN's missed by 0.13, HISS's by 0.18 and r²SCAN's by 0.28. Differences within a host missed by 0.14 eV, which is 90% of their mean size, though those over 0.2 eV had the right sign in 93% of pairs. The only three in oxides (Ga₂O₃ and ZnO) were all about 0.4 eV too shallow (34 to 71% of their depth). HSE06's gaps of GaN and AlN are 8% too narrow, and the other hybrids' 5 to 16% too wide. Oxides' gaps may be further off.", "relaxation_energies": "Missed. 20 were too large by 0.17 eV on average (53% of the measured mean), as an offset and not a factor, and the other hybrids' were larger still. In GaN about 0.07 eV of that comes from how the measured ones are defined. Changes within a host were good to 28%, and those over 0.1 eV had the right sign in 96% of pairs. Ten phonon energies were 37% too low, largely as they leave out the ions beyond the cell.", "light": "Missed. All 16 energies were too low, by 0.45 eV on average (17%; DD-r²SCAN's missed by 12% and HISS's by 11%) and by up to 1.3 in ZnO, though changes over 0.2 eV within a host all had the right sign. Ten widths in GaN were within 11% on average, but their order was unreliable.", "cross_sections": "Missed badly. 30 of 44 got a value. The 16 that release under three times their relaxation energy were off by a median factor of 10, and by up to 10⁵. The other 14 were off by a median factor of about 6,000, and by up to 10¹⁰ or more, nearly all too low, as were all 7 at attractive centres.", "barriers": "Missed. The cross-sections' own had a value for only 11, which missed by 0.02 eV on average, or as much as their size. Of the 16 classical barriers on the curves, 8 were under 0.1 eV, and the rest were 0.12 to 2.3 eV. So a high barrier or a small cross-section here doesn't show that the real capture is slow."}, "known_error": "A random sample, of 69 levels of 25 defects, was repeated in HSE06 in a cell about twice as large, at one k-point. In gaps over 2 eV the levels moved by 0.3% of the gap on average, the relaxation energies by 1.5% of their mean and the barriers by 5% of theirs. In narrower gaps those were 1.3%, 7% and 27%, the last mostly in a few cases. Cross-sections typically moved under twofold, but at worst by over 10⁵ (in Ge). By the later, fuller set of those repeats, about one in nine distances between the minima, and one in seven Huang–Rhys factors, moved by 10% or more. Searching 26 crossings in all coordinates changed their barriers by about 20% of their mean, and lowered 5 by over 0.1 eV. In a small cell, VASP's HSE06 repeated 172 sums of the two relaxation energies to 0.3% of their mean in the wider gaps, and to 0.5% in the narrower. In one more it ended in another electronic state, and was 55% higher. A barrier that rests on an extended curve is rough. Searching 47 defects again, with three times the random moves, found a state that was over 0.1 eV lower at 5 of their 154 stable charges (3%), all in oxides.", "definitions": "Q is the mass-weighted distance along the straight line from the higher charge's minimum (x = 0) to the lower's (x = 1). A charge's relaxation energy is its energy at the other's structure above its own minimum. Its phonon energy is from the cell's curvature along Q about that minimum, and its Huang–Rhys factor counts the phonons in its relaxation. A barrier on the curves is the least classical energy at which the two states meet, with the carrier at its band's edge. Tunnelling or a crossing off the line can make a real activation energy far lower, and a repulsive centre's field adds to it. Marcus's is (released − λ)²/4λ, for the mean relaxation energy λ, where the two are within twofold. A capture is inverted if it releases more than the final charge's relaxation energy. Light's energies are vertical ones, between the level and that band's edge. They're given where they lie in the gap and both charges keep the carrier on the defect, and don't show that it glows. A width is at half height, for a Gaussian. It takes one vibration along the line for all those in the cell, and so is narrower than they would give wherever soft and stiff ones both take part. A cross-section is for direct capture by many phonons alone, into one final structure, and is the coefficient over √(3kT/m), with the density-of-states mass. It leaves out capture through excited or hydrogen-like states, other vibrations, Auger capture and light, so a real one can be far larger. The carrier is taken to be in its band, though many oxides trap holes by themselves. A host's atom between the sites, with an empty site beside it, has sometimes just swung aside by about 1 Å, with its bonds whole. A small v is a vacancy.", "notes_with_values_in_HSE06_unless_they_name_another_method": ["Some of these results are doubtful; see the notes after them."], "band_gap_eV": {"HSE06": 2.86, "DD-r²SCAN": 3.99, "HISS": 4.05, "r²SCAN": 1.78}, "level_above_valence_band_eV": {"HSE06": 0.58, "DD-r²SCAN": 1.24, "HISS": 1.23, "r²SCAN": 0.11}, "distance_between_the_minima_u½Å": {"HSE06": 3.02, "DD-r²SCAN": 3.14, "HISS": 3.24, "r²SCAN": 0.36}, "longest_move_of_an_atom_Å": {"HSE06": 0.16, "DD-r²SCAN": 0.17, "HISS": 0.18, "r²SCAN": 0.01}, "part_of_each_relaxation_energy_from_ions_beyond_the_cell_eV": 0.28, "states": [{"charge": 0, "net_spin_μB": 1, "structure_in_HSE06": "One Sc lies on a 6-fold site of Sn, with 6 O at 2.01 to 2.26 Å.", "relaxation_is_a_rough_one_from_an_extended_curve_in": "HSE06 and DD-r²SCAN", "relaxation_energy_eV": {"HSE06": 1.04, "DD-r²SCAN": 1.21, "HISS": 1.34, "r²SCAN": 0.29}, "phonon_energy_meV": {"HSE06": 27, "DD-r²SCAN": 28, "HISS": 29, "r²SCAN": 27}, "Huang_Rhys_factor": {"HSE06": 32.0, "DD-r²SCAN": 36.0, "HISS": 40.0, "r²SCAN": 4.0}}, {"charge": -1, "net_spin_μB": 0, "structure_in_HSE06": "One Sc lies on a 6-fold site of Sn, with 6 O at 2.10 Å.", "relaxation_energy_eV": {"HSE06": 1.28, "DD-r²SCAN": 1.38, "HISS": 1.46, "r²SCAN": 0.3}, "phonon_energy_meV": {"HSE06": 32, "DD-r²SCAN": 32, "HISS": 32, "r²SCAN": 35}, "Huang_Rhys_factor": {"HSE06": 35.0, "DD-r²SCAN": 37.0, "HISS": 40.0, "r²SCAN": 4.1}}], "electron_capture": {"reaction": "Sc_Sn(0) + e⁻ → Sc_Sn(-1)", "centre": "neutral", "energy_released_eV": {"HSE06": 2.28, "DD-r²SCAN": 2.75, "HISS": 2.82, "r²SCAN": 1.67}, "barrier_rests_on_an_extended_curve_in": "r²SCAN", "Marcus's_barrier_eV": {"HSE06": 0.27, "DD-r²SCAN": 0.41, "HISS": 0.36, "r²SCAN": 1.6}, "emitted_light_eV": {"HSE06": 1.0, "DD-r²SCAN": 1.37, "HISS": 1.36, "r²SCAN": 1.37}, "its_width_at_0_K_eV": {"HSE06": 0.54, "DD-r²SCAN": 0.55, "HISS": 0.56, "r²SCAN": 0.36}, "doubts_on_the_cross_section": "The coupling along the line is very weak, as it is where symmetry forbids it, so other vibrations, or a band just past the edge, may carry the capture.", "direct_multiphonon_cross_section_at_300_K_cm²": {"HSE06": 2.2e-22, "DD-r²SCAN": 5.6e-24, "HISS": 7.6e-24, "r²SCAN": "under 1e-24"}, "its_range_among_the_hybrids_in_decades": 1.6, "in_HSE06": {"coupling_eV_per_u½Å": 0.0002, "coupling_taken_at": "Sc_Sn(0)", "Sommerfeld_factor_at_300_K": 1.0, "coefficient_at_300_K_cm³_per_s": 5.4e-15, "cross_section_cm²": {"150 K": 4.8e-23, "450 K": 6.4e-22}, "its_activation_energy_near_300_K_eV": 0.07}}, "hole_capture": {"reaction": "Sc_Sn(-1) + h⁺ → Sc_Sn(0)", "centre": "attractive", "energy_released_eV": {"HSE06": 0.58, "DD-r²SCAN": 1.24, "HISS": 1.23, "r²SCAN": 0.11}, "barrier_rests_on_an_extended_curve_in": "HSE06, DD-r²SCAN and HISS", "barrier_on_the_curves_eV": {"HSE06": 0.06, "DD-r²SCAN": 0.0, "HISS": 0.0, "r²SCAN": 0.03}, "Marcus's_barrier_eV": {"HSE06": 0.07, "DD-r²SCAN": 0.0, "HISS": 0.01, "r²SCAN": 0.03}, "absorbed_light_that_frees_the_carrier_eV": {"HSE06": 1.86, "DD-r²SCAN": 2.62, "HISS": 2.69, "r²SCAN": 0.41}, "doubts_on_the_cross_section": "A value over 3.1e-14 cm² passes what s-wave scattering allows at 300 K, so it only shows that the capture is very fast.", "direct_multiphonon_cross_section_at_300_K_cm²": {"HSE06": 2.5e-13, "DD-r²SCAN": 2.2e-12, "HISS": 1.8e-12, "r²SCAN": 4.4e-14}, "its_range_among_the_hybrids_in_decades": 0.9, "in_HSE06": {"coupling_eV_per_u½Å": 0.077, "coupling_taken_at": "Sc_Sn(0)", "Sommerfeld_factor_at_300_K": 17.0, "coefficient_at_300_K_cm³_per_s": 2.5e-06, "cross_section_cm²": {"150 K": 3e-13, "450 K": 2.3e-13}, "its_activation_energy_near_300_K_eV": 0.0}}, "agreement_between_methods": {"the_level_lies": {"in the gap's lower half": "HSE06, DD-r²SCAN, HISS and r²SCAN"}, "the_lower_barrier_on_the_curves_is": {"the hole's": "HSE06, DD-r²SCAN, HISS and r²SCAN"}, "the_electron's_capture_is": {"inverted": "HSE06, DD-r²SCAN, HISS and r²SCAN"}, "the_hole's_capture_is": {"not inverted": "HSE06, HISS and r²SCAN", "inverted": "DD-r²SCAN"}, "range_of_λ_among_the_hybrids_as_percent_of_its_mean": 19}, "atoms_in_HSE06": {"orbital_that_takes_the_carrier": "By Löwdin's projections at x = 0.5 and one k-point, which can make like atoms differ, it has 68% on O6 (mostly p), and 3% on the half of the atoms that is furthest from the defect.", "bonds_and_near_distances_that_change_most_Å_from_0_to_-1": ["O6–Sc1 2.259 → 2.104", "Sn1–O6 2.180 → 2.033", "Sn2–O6 2.159 → 2.018", "O1–Sc1 2.011 → 2.104", "Sn2–O8 1.995 → 2.075", "Sn1–O7 2.016 → 2.079"], "columns": "atom | place at x = 0, in Å from the defect's middle | move to x = 1, in Å | moments at x = 0 and 1, in μB | Bader charges likewise", "nearest_atoms": ["Sc1 | 0.00 0.00 0.00 | -0.09 0.09 0.08 | 0.00 0.00 | 2.20 2.21", "O1 | 0.87 -0.87 -1.59 | -0.02 0.02 0.04 | 0.00 0.00 | -1.34 -1.34", "O2 | -1.57 -1.37 0.10 | -0.01 -0.02 -0.02 | 0.02 0.00 | -1.32 -1.33", "O3 | 1.36 1.57 0.10 | 0.04 0.00 -0.02 | 0.02 0.00 | -1.32 -1.33", "O4 | 0.85 -0.84 1.73 | 0.00 0.00 0.00 | 0.01 0.00 | -1.33 -1.34", "O5 | -1.01 1.01 -1.54 | -0.01 0.01 -0.01 | 0.00 0.00 | -1.34 -1.34", "O6 | -1.03 1.03 1.72 | 0.02 -0.01 0.00 | 0.83 0.00 | -0.78 -1.34", "Sn1 | 0.00 0.00 3.34 | -0.09 0.09 -0.07 | 0.01 0.00 | 2.62 2.63", "Sn2 | -2.56 2.56 1.68 | 0.11 -0.11 0.01 | 0.01 0.00 | 2.62 2.63", "O7 | 0.87 -0.86 4.94 | -0.03 0.03 -0.05 | 0.00 0.00 | -1.32 -1.32", "O8 | -3.96 3.98 1.68 | 0.05 -0.06 0.00 | 0.00 0.00 | -1.32 -1.32"]}, "curves_in_HSE06": {"columns": "x | Q in u½Å | the cell's energy in eV above its own minimum, of Sc_Sn(0) | of Sc_Sn(-1). Brackets mark a point that the curve leaves out, as one charge's electrons are changing their state there or before it, and a dash one that wasn't obtained.", "points": ["-1.81 | -5.45 | 2.597 | 6.522", "-1.32 | -3.98 | 1.396 | 4.691", "-0.86 | -2.60 | 0.598 | 3.157", "-0.43 | -1.29 | 0.148 | 1.938", "0.00 | 0.00 | 0.000 | 0.995", "0.25 | 0.75 | 0.049 | 0.575", "0.50 | 1.51 | 0.184 | 0.263", "0.75 | 2.26 | (0.337) | 0.068", "1.00 | 3.02 | (0.389) | 0.000", "1.36 | 4.11 | (0.560) | 0.153", "1.71 | 5.17 | (1.015) | 0.617", "2.05 | 6.20 | (1.800) | 1.419", "2.40 | 7.24 | (2.983) | 2.623"]}, "host_crystal": {"primitive_cell_Å": ["0.0000 0.0000 3.2007", "4.7596 0.0000 0.0000", "0.0000 4.7596 0.0000"], "supercell_matrix": [[-2, 2, -1], [2, -1, -2], [-2, -2, 1]], "nearest_image_Å": 12.4, "means_over_directions_in_r²SCAN": {"optical_permittivity": 4.12, "static_permittivity": 11.2, "mean_longitudinal_optical_phonon_meV": 79}, "masses_of_one_band_and_valley_in_HSE06": {"electron": {"density_of_states": 0.23, "harmonic_mean": 0.23}, "hole": {"density_of_states": 1.4, "harmonic_mean": 1.4}}}, "notes_on_the_results": {"notes_with_values_in_HSE06_unless_they_name_another_method": ["In HSE06 and HISS the carrier changes its orbital on the defect between the minima. The curves keep to one orbital, so barriers beyond that change are less sure.", "In r²SCAN the carrier's orbital reaches across much of the cell, so its values may depend on the cell's size."]}, "run_times": ["HSE06 relaxation and search for lower electronic states in our DFT code, 3 runs (120 atoms): 19 to 25 s each on one H100.", "HSE06 in our DFT code: both charges' relaxations, the points of both curves, and the searches for lower electronic states (120 atoms): 129 s on one H100.", "HSE06 relaxation of the perfect supercell, and band edges in the primitive cell, in our DFT code (120 atoms): 16 s on one H200.", "HSE06 electron–phonon couplings with the band edges in our DFT code (120 atoms): 99 s on one H100.", "DD-r²SCAN in our DFT code: both charges' relaxations, the points of both curves, and the searches for lower electronic states (120 atoms): 191 s on one H100.", "DD-r²SCAN relaxation of the perfect supercell, and band edges in the primitive cell, in our DFT code (120 atoms): 12 s on one H200.", "HISS in our DFT code: both charges' relaxations, the points of both curves, and the searches for lower electronic states (120 atoms): 198 s on one H100.", "HISS relaxation of the perfect supercell, and band edges in the primitive cell, in our DFT code (120 atoms): 22 s on one H200.", "r²SCAN in our DFT code: both charges' relaxations, the points of both curves, and the searches for lower electronic states (120 atoms): 472 s on 32 vCPUs (AMD EPYC 9755).", "r²SCAN relaxation of the perfect supercell, and band edges in the primitive cell, in our DFT code (120 atoms): 14 s on 32 vCPUs (Intel Xeon)."]}